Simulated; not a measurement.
{"formula": "Ba2EuI6", "space_group": "P-62m", "property": "electric field gradients and quadrupole couplings", "method": {"name": "r²SCAN+rVV10", "program": "dft", "known_error": "In our tests on 74 crystals, none a known magnet or with a U, 83 quadrupole couplings lay typically 10% from the measured ones, but small ones can be far off, and in four salts with nearly degenerate d orbitals Fe's Mössbauer splittings were mostly 1.6 to 3 times too large."}, "notes": ["The gradients are for atoms at rest. Vzz is the tensor's principal value of largest size. A coupling is the size of eQVzz/h, for the isotope's tabulated quadrupole moment Q (Stone, IAEA, INDC(NDS)-0833, 2021). A site's number counts its element's sites in the structure's order.", "Spin–orbit coupling is left out, which can move the gradients at and beside Eu and I. In our tests it moved some heavy elements' by next to nothing, and Bi's in Bi₂Se₃ by over half.", "We haven't compared a gradient at Eu with measurement, so the known error doesn't cover it.", "The gradients are those of the magnetic state, whose order, uneven filling of the orbitals or slight distortion can give a site a gradient or an asymmetry that the structure's symmetry forbids. Where it makes a site's atoms differ, the largest is given. An NQR line leaves out the hyperfine field of that order, which would split it.", "The remaining notes are on the crystal's structure and ground state.", "r²SCAN can make the volume of a compound of divalent Eu 5% too small.", "r²SCAN puts europium's filled 4f states too high, so the real gap may be much wider than r²SCAN's.", "With spin–orbit coupling a gap in r²SCAN+rVV10 is usually too narrow, so it needn't be nearer the real one than the gap without.", "r²SCAN+rVV10 can choose the wrong magnetic order, or give one to a crystal that really has none."], "caution": "Some of these results are doubtful; see the notes after them.", "structure": {"cell": {"a": 9.116, "c": 4.914}, "sites": [["Ba", "2c", "1/3", "2/3", 0], ["Eu", "1b", 0, 0, 0.5], ["I", "3f", 0.2491, 0, 0], ["I", "3g", 0.5947, 0, 0.5]], "relaxed_in": "r²SCAN+rVV10", "starting_structure": "a calculated one from the Alexandria database"}, "values": {"sites": {"Ba": {"Vzz_1e21_V_per_m2": 5.78, "asymmetry": 0.0, "isotope": "137Ba", "quadrupole_coupling_size_MHz": 33.0, "highest_NQR_line_MHz": 16.5}, "Eu": {"Vzz_1e21_V_per_m2": -6.47, "asymmetry": 0.0, "isotope": "151Eu", "quadrupole_coupling_size_MHz": 141, "highest_NQR_line_MHz": 42.3}, "I1": {"Vzz_1e21_V_per_m2": -4.5, "asymmetry": 0.64, "Vzz_axis": "at right angles to c", "isotope": "127I", "quadrupole_coupling_size_MHz": 74.9, "highest_NQR_line_MHz": 21.0}, "I2": {"Vzz_1e21_V_per_m2": 10.8, "asymmetry": 0.84, "Vzz_axis": "at right angles to c", "isotope": "127I", "quadrupole_coupling_size_MHz": 180, "highest_NQR_line_MHz": 49.0}}}, "ground_state": {"method": "r²SCAN+rVV10", "program": "dft", "energy_above_hull_meV_per_atom": 0, "magnetic_order": "ferromagnetic", "kind_of_order_is_decided_in_this_method": false}, "notes_on_the_results": {"notes": ["By Löwdin's projections, I1's p orbital along the axis of Vzz holds 1.79 electrons, and the two across it 1.77 each on average; I2's p orbital along the axis of Vzz holds 1.76 electrons, and the two across it 1.81 each on average. These counts move charge from anions to cations, so they compare only between sites with like neighbours, and to about 0.03 electron. In our tests an imbalance of under 0.2 electron followed the gradient poorly.", "Where the asymmetry is near 1, Vzz's sign and axis say little.", "The remaining notes are on the crystal's structure and ground state.", "Learned potentials relaxed some other structures of this formula and put them higher, and DFT didn't calculate them, so one may still be lower.", "The magnetic order is undecided, since the lowest states are too close to rank with confidence."]}, "run_times": {"this_property": ["r²SCAN+rVV10 single point with electric field gradients (9 atoms, 128 k-points, spin-polarised): 2.4 min on 4 vCPUs (Intel Xeon).", "r²SCAN+rVV10 single point (9 atoms, 128 k-points, spin-polarised): 2.6 min on 4 vCPUs (Intel Xeon).", "Together these used 20 vCPU-minutes."]}}